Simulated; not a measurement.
{"formula": "Ti2PtGa", "space_group": "P4/mmm", "property": "orbital make-up of the electronic states", "method": {"name": "r²SCAN, with Löwdin's projections of the states", "program": "our DFT code", "known_error": "In our tests on 61 crystals, our DFT code and VASP agreed within 0.05 eV on a centre and 1 point on a share nine times in ten, but another choice of orbitals often changes a share by 10 to 60% of itself, and typically moves a centre by 0.1 eV, or by 0.3 for an early metal's d and 0.7 for a metal's p."}, "notes": ["Our DFT code projects the states on free atoms' orbitals, made orthogonal by Löwdin's method, and our own script averages over energy, so counts and shares are approximate.", "A shell's centre is the mean energy of the middle 80% of its filled states, over all its element's atoms, and its marks are the means around their 10% and 90% points. Its count includes its share of the bonds, so a formally empty shell has one too.", "Energies are from the Fermi level, and states are counted down to −12 eV, or −17 for Ti 3d, Ga 4s and Ga 4p. A shell may have gaps between its marks, so its centre is a mean and needn't be a level. Weight in a distant band can pull a mark far out, and the centre too.", "Densities of states are of both spins, and are converged to about 5%, except beside narrow peaks and in dips. Those at the Fermi level are averaged over about 0.1 eV, so beside a steep edge they take in its tail.", "The rest of the states lies in shells that aren't named, such as most elements' outer s, or in no orbital, as between the atoms. Most metals' empty p shells aren't projected on, so their neighbours' counts and shares take in part of that weight.", "These states are calculated without spin–orbit coupling, which would split Pt 5d.", "The remaining notes are on the crystal's structure and ground state.", "r²SCAN can give a metal moments that are too large, or that the real one lacks, and can choose the wrong order."], "caution": "The crystal's structure or ground state is in some doubt; see the notes after the results.", "values": {"filled_shells": {"Ti 3d": {"electrons_per_atom": 2.9, "centre_eV": -2.04, "lower_mark_eV": -5.2, "upper_mark_eV": -0.3}, "Pt 5d": {"electrons_per_atom": 8.9, "centre_eV": -4.18, "lower_mark_eV": -5.3, "upper_mark_eV": -2.1}, "Ga 4s": {"electrons_per_atom": 1.2, "centre_eV": -7.22, "lower_mark_eV": -9.1, "upper_mark_eV": -3.3}, "Ga 4p": {"electrons_per_atom": 2.5, "centre_eV": -3.26, "lower_mark_eV": -6.6, "upper_mark_eV": -1.0}}, "states_at_the_fermi_level_per_eV_per_atom": 0.73, "mean_states_per_eV_per_atom_in_ranges_from_the_fermi_level": {"−1.5 to 0 eV": 0.71, "−0.3 to 0 eV": 0.71, "0 to 0.3 eV": 0.87, "0 to 1.5 eV": 1.04}, "shares_at_the_fermi_level_percent": {"Ti 3d": 72, "Pt 5d": 11, "Ga 4p": 7, "Ga 4s": 1, "the rest": 9}, "states_at_the_fermi_level_per_eV_per_atom_of_its_element": {"Ti 3d": 1.05, "Pt 5d": 0.33, "Ga 4s": 0.027, "Ga 4p": 0.2}}, "structure": {"cell": {"a": 3.365, "c": 5.581}, "sites": [["Ti", "2g", 0, 0, 0.247], ["Pt", "1c", 0.5, 0.5, 0], ["Ga", "1d", 0.5, 0.5, 0.5]], "relaxed_in": "r²SCAN", "starting_structure": "a calculated one from the Alexandria database"}, "ground_state": {"method": "r²SCAN", "program": "our DFT code", "energy_above_hull_meV_per_atom": 109, "magnetic_order": "antiferromagnetic"}, "notes_on_the_results": {"notes": ["Within 1.5 eV of the Fermi level the density of states, per eV and atom and averaged over about 0.1 eV, is highest (1.32) at +0.65 eV. Within 1.5 eV of the Fermi level it is lowest (0.51) at −0.90 eV.", "The remaining notes are on the crystal's structure and ground state.", "Another structure of this formula, one from Alexandria in space group P4/mmm too but with its atoms arranged differently, lies 98 meV per atom below the crystal."]}, "run_times": {"this_property": ["Our DFT code, r²SCAN single point with density of states (8 atoms, 8×8×8 k-mesh, 15×15×15 k-mesh for the density of states, spin-polarised): 28 s on 16 vCPUs (Intel Xeon)."]}}